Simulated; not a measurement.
{"formula": "NaH2SI", "space_group": "Pmma", "property": "refractive index and optical absorption", "method": {"name": "r²SCAN+rVV10 by independent particles, moved to HSE06's gap, without excitons, local fields, phonons or spin–orbit coupling", "program": "dft", "known_error": "In our tests on 54 crystals with direct gaps over 1.2 eV, it missed the refractive index measured below the gap by 3% on average, while Abbe numbers were about a quarter too high, and absorption near the edge was often only half the measured."}, "notes": ["Local fields would lower the index and the absorption most for light polarised perpendicular to its layers. In our tests on four layered semiconductors, that index less the one within the layers was 0.2 to 0.6 too high, so a large birefringence may be half the real one, and a small one many times too small or of the wrong sign. If p, d or f levels of I form a band edge, spin–orbit coupling mixes them, which can shrink the spread between polarisations.", "The remaining notes are on the crystal's structure and ground state.", "The gap in r²SCAN+rVV10 is typically 20 to 30% too narrow, by our tests.", "With spin–orbit coupling a gap in r²SCAN+rVV10 is usually too narrow, so it needn't be nearer the real one than the gap without."], "caution": "Some of these results are doubtful; see the notes after them.", "structure": {"cell": {"a": 7.875, "b": 4.485, "c": 6.617}, "sites": [["Na", "2a", 0, 0, 0], ["H", "4k", 0.25, 0.2172, 0.4635], ["S", "2e", 0.25, 0, 0.3215], ["I", "2f", 0.25, 0.5, 0.8337]], "relaxed_in": "r²SCAN+rVV10", "starting_structure": "a calculated one, made by putting other elements into a structure from the Materials Project or the Crystallography Open Database and relaxing it with the learned potential PET-OMat"}, "values": {"refractive_index_at_long_wavelengths": 1.77, "electronic_permittivity": 3.15, "refractive_index_at_589_nm": 1.82, "refractive_index_at_589_nm_by_polarisation": {"along a": 1.73, "along b": 1.83, "along c": 1.89}, "birefringence_at_long_wavelengths": 0.141, "birefringence_at_589_nm": 0.161, "abbe_number": 25, "onset_of_direct_absorption_at_1_per_μm_eV": 5.0, "onset_above_band_gap_eV": 0.06, "onset_of_direct_absorption_at_10_per_μm_eV": 5.33, "direct_absorption_at_589_nm_per_μm": 0, "efficiency_of_an_ideal_solar_cell_0.5_μm_thick_by_direct_absorption_percent": 0.0}, "ground_state": {"method": "r²SCAN+rVV10", "program": "dft", "energy_above_hull_meV_per_atom": 26, "magnetic_order": "none"}, "notes_on_the_results": {"notes": ["Every transition is moved up by 0.51 eV, which makes the least direct gap 4.95 eV, as in HSE06. That is also its band gap, to within 0.02 eV.", "The transition across r²SCAN+rVV10's least direct gap, at Γ, is allowed: its Kane energy 2|p|²/m is 3.66 eV, as a mean over polarisations (0.00 along a, 0.00 along b and 11 along c). That is summed over the 2 transitions within about 0.03 eV of the lowest. Another strong transition lies only 0.12 eV higher, and isn't counted.", "Some polarisation reaches 1 per μm at 4.96 eV, and at 5.10 eV all of them do, a spread of 0.15 eV. By axis, it is first reached at 5.10 eV along a, 5.07 eV along b and 4.96 eV along c.", "Up to 12 eV, the mean ε₂, smoothed by 0.1 eV, has peaks of 4.1 at 6.0 eV, 5.6 at 8.0 eV and 3.4 at 11.3 eV.", "Spin–orbit coupling, which is left out, narrows the least direct gap by 0.27 eV, and may move the onsets by as much.", "The onsets share the error of HSE06's gap. In our tests on crystals other than halides to which it gave 4 to 6 eV, HSE06 missed 14 measured band gaps by 0.4 eV on average, nearly always too narrow, and 28 edges of absorption by as much, either way."]}, "run_times": {"this_property": ["HSE06 single point with band energies (10 atoms, 45 k-points, bands at 10 k-points): 11 s on 16 vCPUs (AMD EPYC).", "r²SCAN+rVV10 single point with independent-particle optics (10 atoms, 80 k-points, 40-point k-mesh for the optics, 78 bands, k·p interpolation between the k-points): 1.8 min on 4 vCPUs (Intel Xeon).", "r²SCAN+rVV10 single point with independent-particle optics (10 atoms, 80 k-points, 1 k-point for the optics, 23 empty bands): 20 s on 4 vCPUs (Intel Xeon).", "Together these used 11 vCPU-minutes."]}}